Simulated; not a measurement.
{"formula": "ZnS2", "space_group": "Pa-3", "property": "surface energy and band edges", "of": {"face": "(1 1 0)", "terminations": ["ZnS2 (out of Zn2S2), with S at 1.26 Å beneath it as cut", "S, with Zn (out of Zn2S2) at 0.85 Å and S at 1.69 Å beneath it as cut"]}, "method": {"name": "r²SCAN on a slab, with HSE06 for the band edges that are marked so", "program": "dft", "known_error": "In our tests on ten faces, ionisation energies were on average 0.4 eV off in HSE06 and 0.8 in r²SCAN, and up to 1.1 and 1.7 too low (MgO), and seven faces' affinities 0.3 and 0.4 eV off on average, and up to 0.9 and 1.2; the surface energy is untested."}, "notes": ["The cut isn't flat, but goes round some atoms.", "The cut breaks 16.0 Zn–S (2.52 Å) bonds per nm², for the two new faces together.", "The slab's two sides differ, so its energy and stress are their means, and any pair of numbers is in the order of the terminations.", "The slab is bare and stoichiometric. A learned potential (PET-OMat) chose its cut and starting positions, from which r²SCAN relaxed it, with its middle held. A reconstruction may have been missed.", "The remaining notes are on the crystal's structure and ground state.", "The gap in r²SCAN is typically 20 to 30% too narrow, by our tests."], "values": {"mean_surface_energy_J_per_m2": 0.49, "ionisation_energy_eV": [5.33, 5.59], "electron_affinity_eV": [3.52, 3.78], "ionisation_energy_hse06_eV": [5.74, 6.01], "electron_affinity_hse06_eV": [3.24, 3.51], "mean_tensile_surface_stress_averaged_over_directions_N_per_m": 0.8, "outer_atoms_move_out_from_slab_middle_A": [{"Zn": -0.57, "S": -0.02}, {"S": 0.07}]}, "structure": {"cell": {"a": 5.949}, "sites": [["Zn", "4a", 0, 0, 0], ["S", "8c", 0.3994, 0.3994, 0.3994]], "relaxed_in": "r²SCAN", "starting_structure": "a calculated one from the Materials Project", "slab": {"atoms": 60, "thickness_A": 21.0, "surface_cell": {"a": 5.95, "b": 8.41, "gamma": 90.0}}}, "ground_state": {"method": "r²SCAN", "program": "dft", "energy_above_hull_meV_per_atom": 145, "magnetic_order": "none"}, "notes_on_the_results": {"notes": ["Another cut of this face gives 0.58 J/m²."]}, "run_times": {"this_property": ["The learned potential PET-OMat, first guess at the structure, which DFT may not use (12 atoms): 9 s on 4 vCPUs (AMD EPYC).", "The learned potential PET-OMat, screening and relaxations of candidate slabs, 3 runs (at most 128 atoms): from 62 s (1 face) to 7.9 min (9 faces) on 16 vCPUs, summing to 11 min.", "r²SCAN relaxation in a fixed cell, 8 runs (cell with vacuum): from 8 s (24 atoms, 9 k-points, 5 steps) to 47 s (72 atoms, 6 k-points, 8 steps) on 16 vCPUs (AMD EPYC), summing to 3.3 min.", "r²SCAN single point, 8 runs: from 9 s (12 atoms, 72 k-points) to 46 s (36 atoms, 16 k-points, cell with vacuum) on 4 vCPUs (AMD EPYC), summing to 3.2 min.", "r²SCAN single point, 8 runs (cell with vacuum): from 10 s (36 atoms, 6 k-points) to 36 s (60 atoms, 12 k-points) on 16 vCPUs (AMD EPYC), summing to 3.4 min.", "r²SCAN single point with band energies, 4 runs (cell with vacuum): from 53 s (36 atoms, 16 k-points, bands at 28 k-points) to 1.9 min (72 atoms, 8 k-points, bands at 18 k-points) on 16 vCPUs (AMD EPYC), summing to 5.5 min.", "r²SCAN single point with band energies, 2 runs (12 atoms, bands at 1 k-point): 6 s (54 k-points) and 6 s (32 k-points) on 4 vCPUs (AMD EPYC).", "HSE06 single point with band energies (12 atoms, 54 k-points, bands at 1 k-point): 16 s on 16 vCPUs (AMD EPYC).", "HSE06 single point, 4 runs (cell with vacuum): from 27 s (24 atoms, 9 k-points) to 66 s (48 atoms, 3 k-points) on 16 vCPUs (AMD EPYC), summing to 3.5 min.", "Together these used 7.4 vCPU-hours.", "These runs were for 4 cuts of its faces together."]}}